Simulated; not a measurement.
{"formula": "Rb3Bi2NpSe6", "space_group": "C2/m", "property": "refractive index and optical absorption", "method": {"name": "r²SCAN+rVV10 by independent particles, moved to HSE06's gap, without excitons, local fields, phonons or spin–orbit coupling", "program": "dft", "known_error": "In our test on PbTe, whose gap spin–orbit coupling nearly closes, this method falsely made it a solar cell of 28% efficiency."}, "notes": ["In a magnet one shift for all transitions is crude, and those within an ion's own shell, which colour many such crystals, are missing. With Bi and Np, spin–orbit coupling could lower the edge by anything from almost nothing to about 1.2 eV, and no value from this spectrum is corrected for that. If p, d or f levels of Bi and Np form a band edge, spin–orbit coupling mixes them, which can brighten a weak or forbidden transition, though not one that parity forbids, and can shrink the spread between polarisations. r²SCAN+rVV10 misplaces the f levels of Np, so the transitions from or to them are unreliable.", "Spin–orbit coupling, which is left out, splits a partly filled f shell, and may change the gap and this spectrum markedly.", "The onsets share the error of HSE06's gap. We have no test on such magnets, and in our tests on four magnetic dioxides of actinides HSE06 missed the measured gap by 0.3 eV on average.", "The remaining notes are on the crystal's structure and ground state.", "A partly filled 5f shell has several states in r²SCAN, and a calculation can end in one that is up to 0.1 eV per atom above the lowest, with another gap and another ranking of the magnetic orders.", "The ground state's moments on neptunium are the spins alone, without the orbital moments that spin–orbit coupling brings. The real moments on neptunium, and their order, may be quite different, or they may vanish.", "r²SCAN puts the filled 5f levels of neptunium too high and the empty ones too low, so the real gap may be much wider than r²SCAN's.", "The ground state's band edges weren't searched for again with spin–orbit coupling, so its gap with that may be too wide. The ground state's two gaps alone don't show whether spin–orbit coupling has inverted the bands.", "With spin–orbit coupling a gap in r²SCAN+rVV10 is usually too narrow, unless the bands are inverted, so it needn't be nearer the real one than the gap without.", "r²SCAN+rVV10 can choose the wrong magnetic order, or give one to a crystal that really has none."], "caution": "Some of these results are doubtful; see the notes after them.", "values": {"refractive_index_at_long_wavelengths": 2.57, "electronic_permittivity": 6.58, "refractive_index_at_589_nm": 2.79, "refractive_index_at_589_nm_by_polarisation": {"perpendicular to the ab plane": 2.6, "at 29° from a": 2.87, "at 29° from b": 2.87}, "birefringence_at_long_wavelengths": 0.194, "birefringence_at_589_nm": 0.272, "abbe_number": null, "onset_of_direct_absorption_at_1_per_μm_eV": 2.59, "onset_above_band_gap_eV": 0.48, "onset_of_direct_absorption_at_10_per_μm_eV": 3.68, "direct_absorption_at_589_nm_per_μm": 0, "efficiency_of_an_ideal_solar_cell_0.5_μm_thick_by_direct_absorption_percent": 9.9}, "structure": {"cell": {"a": 7.452, "b": 12.906, "c": 8.309, "beta": 107.39}, "sites": [["Rb", "2a", 0, 0, 0], ["Rb", "4g", 0, 0.3328, 0], ["Bi", "4h", 0, 0.1666, 0.5], ["Np", "2d", 0, 0.5, 0.5], ["Se", "4i", 0.2351, 0, 0.7046], ["Se", "8j", 0.2347, 0.3335, 0.7044]], "relaxed_in": "r²SCAN+rVV10", "starting_structure": "a calculated one from the Alexandria database"}, "ground_state": {"method": "r²SCAN+rVV10", "program": "dft", "energy_above_hull_meV_per_atom": 0, "magnetic_order": "antiferromagnetic"}, "notes_on_the_results": {"notes": ["Spin–orbit coupling takes much of r²SCAN+rVV10's gap, so this spectrum, which lacks it, may be far from the real one.", "Every transition is moved up by 0.95 eV, which makes the least direct gap 2.16 eV, as in HSE06. The band gap in HSE06 is 2.11 eV, and without phonons nothing is absorbed between the two.", "The transition across r²SCAN+rVV10's least direct gap is forbidden or nearly so: its Kane energy 2|p|²/m is under 0.01 eV. The first transition at that point whose mean Kane energy is 1 eV or more lies 1.66 eV higher.", "Direct absorption that is under 1 per μm, but can still matter in a thick piece, begins at the least direct gap of 2.16 eV.", "Some polarisation reaches 1 per μm at 2.55 eV, and at 2.79 eV all of them do, a spread of 0.24 eV. The first polarisation lies at 38° from b and the last nearly perpendicular to the ab plane, 89° apart.", "Up to 9 eV, the mean ε₂, smoothed by 0.1 eV, has peaks of 16 at 4.5 eV and 4.7 at 7.9 eV.", "The mean index rises by 0.2290 from 656 to 486 nm, for an Abbe number of 7.8, which doesn't count, since the crystal absorbs at or near those wavelengths.", "Sunlight (AM1.5G) offers 12.3 mA/cm² above the band gap of 2.11 eV, of which a film 500 nm thick on a mirror, with no reflection at its front, absorbs 6.0 by direct transitions. With only the radiative loss of a perfect absorber with that gap, a film's efficiency would be 9.9%."]}, "run_times": {"this_property": ["HSE06 single point with band energies, 2 runs (24 atoms, 12 k-points, bands at 6 k-points, spin-polarised): 16 to 27 min each on 32 vCPUs (Intel Xeon).", "PBEsol+U single point, with its SCF unconverged (24 atoms, 4 k-points, spin-polarised): 2.8 min on 4 vCPUs (Intel Xeon).", "PBEsol+U single point, 2 runs (24 atoms, 4 k-points, spin-polarised): 30 s to 4.5 min each on 4 vCPUs (Intel Xeon).", "PBEsol+U search for the lowest filling of the orbitals (24 atoms, 4 k-points, spin-polarised, light settings): 18 min on 4 vCPUs (Intel Xeon).", "r²SCAN+rVV10 single point with independent-particle optics, with its SCF unconverged (24 atoms, 64 k-points, 156 empty bands, spin-polarised): 12 min on 16 vCPUs (Intel Xeon).", "r²SCAN+rVV10 single point with independent-particle optics (24 atoms, 64 k-points, 156 empty bands, k·p interpolation between the k-points, spin-polarised): 79 min on 32 vCPUs (Intel Xeon).", "r²SCAN+rVV10 single point with independent-particle optics (24 atoms, 64 k-points, 1 k-point for the optics, 63 empty bands, spin-polarised): 6.5 min on 16 vCPUs (Intel Xeon).", "Together these used 72 vCPU-hours."]}}